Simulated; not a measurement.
{"formula": "Sc3Zn9Al2", "space_group": "Immm", "property": "relaxed structure and formation energy", "method": {"name": "r²SCAN", "program": "dft", "known_error": "On alloys and other crystals with few anions or none in our tests, it missed measured formation enthalpies by 0.05 eV per atom and volumes by 1.5% on average. Its competing phases and elements may have used any of our builds. Put on one zero, their energies agreed within 0.13 meV per atom in nine of ten, but about one magnetic run in fifty ended in another state."}, "notes": ["A learned potential took the relaxation's first steps, and DFT finished it. No distortion of lower symmetry was looked for, except any that an order of spins or orbitals brings, so the crystal may be unstable against one.", "The hull is built from a list of measured and predicted phases of these elements, in the same method. Most of those were relaxed by a learned potential and then loosely by DFT, which in a few left the potential's cell as it was.", "In our tests the cohesive energies of 22 transition metals missed by 0.4 eV per atom on average, and a compound carries its elements' errors in proportion.", "The states at the Fermi level are averaged over about 0.1 eV.", "A label such as Sc1 counts that element's sites, in the structure's order.", "The formation energy is relative to hcp Sc (ferromagnetic in r²SCAN, unlike the real metal; the moments lower that metal by about 40 meV per Sc atom), hcp Zn and fcc Al.", "Our list of phases has no other structure of this formula, so none was compared."], "values": {"formation_energy_eV_per_atom": -0.34, "energy_above_hull_meV_per_atom": 10, "cohesive_energy_eV_per_atom": 2.66, "band_gap_eV": 0.0, "states_at_fermi_level_per_eV_per_atom": 0.36, "unenhanced_sommerfeld_coefficient_mJ_per_K2_per_mol_of_atoms": 0.86, "density_g_per_cm3": 5.68, "volume_Å3_per_atom": 16.24, "magnetic_order": "none", "dimensions_of_bonding": 3, "is_polar": false, "nearest_neighbours_Å": {"Zn–Zn": 2.42, "Zn–Al": 2.53, "Sc–Zn": 2.89}, "neighbours": {"Sc1": "12 Zn (8 at 3.06 and 4 at 3.07 Å), 4 Al at 3.52 Å and 2 Sc at 3.56 Å", "Sc2": "14 Zn at 2.89 to 3.40 Å, 2 Al at 3.03 Å and 1 Sc at 3.56 Å", "Zn1": "4 Zn at 2.64 Å, 4 Al at 2.68 Å and 4 Sc at 3.24 Å", "Zn2": "4 Zn (2 at 2.47, 1 at 2.55 and 1 at 2.64 Å), 2 Al at 2.69 Å and 4 Sc (2 at 2.99, 1 at 3.07 and 1 at 3.15 Å)", "Zn3": "4 Zn (1 at 2.42, 2 at 2.47 and 1 at 2.55 Å), 1 Al at 2.53 Å and 4 Sc (2 at 2.89 and 2 at 3.06 Å)", "Al": "8 Zn (2 at 2.53, 2 at 2.68 and 4 at 2.69 Å) and 2 Sc at 3.03 Å"}, "shortest_distances_of_other_pairs_Å": {"Al–Al": 3.42}, "lowest_mixture_of_other_formulas": [{"formula": "ScZn3", "space_group": "Pnma", "share_of_atoms": 0.414, "formation_energy_eV_per_atom": -0.359, "structure_is_by_analogy": true}, {"formula": "Sc3Zn17", "space_group": "Im-3", "share_of_atoms": 0.357, "formation_energy_eV_per_atom": -0.263, "structure_is_from": "the Materials Project"}, {"formula": "Sc2ZnAl5", "space_group": "Pbam", "share_of_atoms": 0.229, "formation_energy_eV_per_atom": -0.47, "structure_is_by_analogy": true}], "energy_above_that_mixture_meV_per_atom": 10}, "structure": {"cell": {"a": 4.117, "b": 9.122, "c": 12.105}, "sites": [["Sc", "2a", 0, 0, 0], ["Sc", "4i", 0, 0, 0.2938], ["Zn", "2d", 0.5, 0, 0.5], ["Zn", "8l", 0, 0.2793, 0.1411], ["Zn", "8l", 0, 0.3676, 0.3413], ["Al", "4h", 0, 0.1875, 0.5]], "relaxed_in": "r²SCAN", "before_relaxation": {"source": "a calculated one from the Alexandria database", "space_group": "Immm", "cell": {"a": 4.166, "b": 9.298, "c": 12.113}, "sites": [["Sc", "2a", 0, 0, 0], ["Sc", "4i", 0, 0, 0.2933], ["Zn", "2d", 0.5, 0, 0.5], ["Zn", "8l", 0, 0.2803, 0.1424], ["Zn", "8l", 0, 0.3688, 0.3444], ["Al", "4h", 0, 0.1839, 0.5]]}}, "notes_on_the_results": {"notes": ["The relaxed crystal is itself among the listed phases, one from Alexandria.", "No lower state came from starting with parallel or opposed spins."]}, "run_times": {"relaxation_and_ground_state": ["The learned potential PET-MAD, first guess at the structure, which DFT may not use (14 atoms): 14 s on 4 vCPUs (AMD EPYC).", "r²SCAN single point, 8 runs (14 atoms): from 10 s (160 k-points, light settings) to 23 s (135 k-points, spin-polarised, light settings) on 4 vCPUs (AMD EPYC), summing to 2.0 min.", "r²SCAN single point, 4 runs: from 11 s (14 atoms, 384 k-points) to 26 s (28 atoms, 80 k-points, spin-polarised, light settings) on 16 vCPUs (AMD EPYC), summing to 79 s.", "r²SCAN relaxation (14 atoms, 160 k-points, 6 steps): 13 s on 16 vCPUs (AMD EPYC).", "r²SCAN single point with band energies (14 atoms, 288 k-points, bands at 193 k-points): 18 s on 16 vCPUs (AMD EPYC).", "Together these used 38 vCPU-minutes."]}}